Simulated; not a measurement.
{"formula": "WPd6Ga", "space_group": "P4/mmm", "property": "orbital make-up of the electronic states", "method": {"name": "r²SCAN, with Löwdin's projections of the states", "program": "our DFT code", "known_error": "In our tests on 61 crystals, our DFT code and VASP agreed within 0.05 eV on a centre and 1 point on a share nine times in ten, but another choice of orbitals often changes a share by 10 to 60% of itself, and typically moves a centre by 0.1 eV, or by 0.3 for an early metal's d and 0.7 for a metal's p."}, "notes": ["Our DFT code projects the states on free atoms' orbitals, made orthogonal by Löwdin's method, and our own script averages over energy, so counts and shares are approximate.", "A shell's centre is the mean energy of the middle 80% of its filled states, over all its element's atoms, and its marks are the means around their 10% and 90% points. Its count includes its share of the bonds, so a formally empty shell has one too.", "Energies are from the Fermi level, and states are counted down to −12 eV, or −17 for W 5d, Ga 4s and Ga 4p. A shell may have gaps between its marks, so its centre is a mean and needn't be a level. Weight in a distant band can pull a mark far out, and the centre too.", "Densities of states are of both spins, and are converged to about 5%, except beside narrow peaks and in dips. Those at the Fermi level are averaged over about 0.1 eV, so beside a steep edge they take in its tail.", "The rest of the states lies in shells that aren't named, such as most elements' outer s, or in no orbital, as between the atoms. Most metals' empty p shells aren't projected on, so their neighbours' counts and shares take in part of that weight.", "These states are calculated without spin–orbit coupling, which would split W 5d."], "caution": "The crystal's structure or ground state is in some doubt; see the notes after the results.", "values": {"filled_shells": {"W 5d": {"electrons_per_atom": 4.7, "centre_eV": -3.6, "lower_mark_eV": -6.0, "upper_mark_eV": -0.5}, "Pd 4d": {"electrons_per_atom": 9.2, "centre_eV": -3.6, "lower_mark_eV": -5.7, "upper_mark_eV": -1.5}, "Ga 4s": {"electrons_per_atom": 1.3, "centre_eV": -6.82, "lower_mark_eV": -8.9, "upper_mark_eV": -1.7}, "Ga 4p": {"electrons_per_atom": 2.0, "centre_eV": -4.15, "lower_mark_eV": -6.4, "upper_mark_eV": -1.0}}, "states_at_the_fermi_level_per_eV_per_atom": 0.51, "mean_states_per_eV_per_atom_in_ranges_from_the_fermi_level": {"−1.5 to 0 eV": 0.59, "−0.3 to 0 eV": 0.39, "0 to 0.3 eV": 0.7, "0 to 1.5 eV": 0.74}, "shares_at_the_fermi_level_percent": {"W 5d": 45, "Pd 4d": 37, "Ga 4p": 11, "Ga 4s": 1, "the rest": 7}, "states_at_the_fermi_level_per_eV_per_atom_of_its_element": {"W 5d": 1.83, "Pd 4d": 0.25, "Ga 4s": 0.025, "Ga 4p": 0.45}}, "structure": {"cell": {"a": 3.886, "c": 7.825}, "sites": [["W", "1a", 0, 0, 0], ["Pd", "1c", 0.5, 0.5, 0], ["Pd", "1d", 0.5, 0.5, 0.5], ["Pd", "4i", 0, 0.5, 0.2444], ["Ga", "1b", 0, 0, 0.5]], "relaxed_in": "r²SCAN", "starting_structure": "a calculated one from the Alexandria database"}, "ground_state": {"method": "r²SCAN", "program": "our DFT code", "energy_above_hull_meV_per_atom": 69, "magnetic_order": "ferromagnetic", "kind_of_order_is_decided_in_this_method": false}, "notes_on_the_results": {"notes": ["Within 1.5 eV of the Fermi level the density of states, per eV and atom and averaged over about 0.1 eV, is highest (1.05) at +0.65 eV. It stays above half of that from +0.03 to +1.18 eV. Within 1.5 eV of the Fermi level it is lowest (0.22) at −0.40 eV.", "The remaining notes are on the crystal's structure and ground state.", "The magnetic order is undecided, since the lowest states are too close to rank with confidence. DFT often gives a metal weak moments that the real one lacks, so this one's may not be real.", "The moments vanish in a run with spin–orbit coupling, so the magnetic order that is given may exist only without it."]}, "run_times": {"this_property": ["Our DFT code, r²SCAN single point with density of states (8 atoms, 405 k-points, 2,601-point k-mesh for the density of states, spin-polarised): 38 s on 16 vCPUs (AMD EPYC)."]}}